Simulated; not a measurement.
{"formula": "Zr3Co2RuGa3", "space_group": "P-62m", "property": "magnetic ordering temperature, exchange couplings and magnons", "method": {"name": "r²SCAN linear response, with a classical Monte Carlo", "program": "The DFT code and UppASD 6.0.2"}, "notes": ["The spins are turned slightly, with all the electrons free to relax, and the energy is mapped on E = −Σ J e·e over pairs of unit vectors, so a positive J favours parallel spins.", "The Curie–Weiss temperature is much rougher than an ordering temperature, and can have the wrong sign where couplings compete.", "A coupling's neighbours are the number of such pairs that an atom of its first site has, on average.", "The remaining notes are on the crystal's structure and ground state.", "r²SCAN puts the magnetic metals Cr, Fe and Co too low in energy beside many of their compounds, so one that has been made can seem unstable, most of all where that element is among its competing phases.", "r²SCAN can give a metal moments that are too large, or that the real one lacks, and can choose the wrong order."], "caution": "Some of these results are doubtful; see the notes after them.", "values": {"neel_temperature_K": 406, "mean_field_temperature_K": 517, "curie_weiss_temperature_K": 73, "model_keeps_the_order": true, "magnon_bandwidth_meV": 347, "fastest_magnon_speed_km_per_s": 120, "slowest_magnon_speed_km_per_s": 69, "mean_spins_by_hirshfeld_partitioning_μB": {"Co": 0.96}, "chief_couplings": [{"pair": "Co–Co", "distance_Å": 3.26, "neighbours": 2, "spins": "parallel", "J_meV": 21.2}, {"pair": "Co–Co", "distance_Å": 4.11, "neighbours": 3, "spins": "opposed", "J_meV": -10.0}, {"pair": "Co–Co", "distance_Å": 5.25, "neighbours": 6, "spins": "opposed", "J_meV": -3.8}, {"pair": "Co–Co", "distance_Å": 6.53, "neighbours": 2, "spins": "parallel", "J_meV": 14.0}, {"pair": "Co–Co", "distance_Å": 7.71, "neighbours": 6, "spins": "opposed", "J_meV": 0.34}, {"pair": "Co–Co", "distance_Å": 9.79, "neighbours": 2, "spins": "parallel", "J_meV": 1.7}]}, "structure": {"cell": {"a": 7.126, "c": 3.263}, "sites": [["Zr", "3f", 0.3951, 0, 0], ["Co", "2d", "1/3", "2/3", 0.5], ["Ru", "1a", 0, 0, 0], ["Ga", "3g", 0.7193, 0, 0.5]], "relaxed_in": "r²SCAN", "starting_structure": "a calculated one from the Open Quantum Materials Database"}, "ground_state": {"method": "r²SCAN", "program": "dft", "energy_above_hull_meV_per_atom": 26, "magnetic_order": "antiferromagnetic"}, "notes_on_the_results": {"notes": ["In this calculation it is a metal. The spins of Co are given the atoms' own moments, by Hirshfeld's partitioning, since the DFT code's figure for the moment that turns with each is much smaller, or of the other sign. The magnons depend on that choice, and are rough.", "All of one atom's couplings add up to: Co +134 meV. In such a sum each counts as positive where it favours this order. The model fades them out between 12 and 24 Å, and each sum is of the faded ones, though the chief couplings are given whole. In the model, parallel spins lie 57 meV per spin above this order, with the structure held.", "In the model this order is stable against every small turn, so no spiral, canting or other order lies lower.", "Moments this small change their size as they turn, which the model leaves out, so the temperatures may be wrong by a factor of two or more.", "The magnons are from linear spin-wave theory without anisotropy. The higher magnons would be broadened by the electrons' spin flips. The model holds these small moments at a fixed size, so its magnons may be far off.", "The response is on a k-mesh of 735 points, with a smearing of 0.1 eV.", "A metal's distant couplings converge slowly. In our test on 142 metals of up to 16 atoms, by the force theorem, a k-mesh 1.5 times as fine, with the couplings faded out by 36 Å, changed the mean-field temperature by a median 1%. It changed those stiffnesses and magnon speeds that we would give as values by a median 3%, and one in ten by over 14%, and it reversed the order's stability against small turns in 9 of the metals."]}, "run_times": {"this_property": ["r²SCAN single point (9 atoms, 128 k-points, spin-polarised, light settings): 13 s on 4 vCPUs (AMD EPYC).", "r²SCAN single point with exchange couplings (9 atoms, 735 k-points, spin-polarised): 7.0 min on 8 vCPUs (Intel Xeon).", "UppASD, classical Heisenberg Monte Carlo temperature scan with the model's ground state and spin waves (2 spins and 806 couplings per cell, supercells of some thousands of spins): 6.7 min on 2 vCPUs (AMD EPYC).", "Together these used 70 vCPU-minutes."]}}